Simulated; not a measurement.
{"formula": "Rb2ZrW3O12", "space_group": "C2", "property": "refractive index and optical absorption", "method": {"name": "r²SCAN by independent particles, moved to HSE06's gap, without excitons, local fields, phonons or spin–orbit coupling", "program": "dft", "known_error": "In our tests on 54 crystals with direct gaps over 1.2 eV, it missed the refractive index measured below the gap by 3% on average, while Abbe numbers were about a quarter too high, and absorption near the edge was often only half the measured."}, "notes": ["If p, d or f levels of W form a band edge, spin–orbit coupling mixes them, which can brighten a weak or forbidden transition, though not one that parity forbids.", "The onsets share the error of HSE06's gap. In our tests on 35 oxides of early transition metals to which it gave over 4 eV, HSE06's gap was always wider than the measured one, mostly an edge of absorption, by 1.0 eV on average.", "Coordinates of k are in the reciprocal axes of the conventional cell.", "The remaining notes are on the crystal's structure and ground state.", "In a wide-gap oxide of Ti, V, Nb, Ta, Mo or W, the gap in r²SCAN is typically 0 to 15% below the measured edge of absorption, by our tests."], "structure": {"cell": {"a": 12.691, "b": 7.503, "c": 7.368, "beta": 124.94}, "sites": [["Rb", "4c", 0.1373, 0, 0.3896], ["Zr", "2a", 0, 0.5759, 0], ["W", "2b", 0, 0.5309, 0.5], ["W", "4c", 0.2483, 0.7835, 0.9817], ["O", "4c", 0.065, 0.5782, 0.332], ["O", "4c", 0.1221, 0.3755, 0.6902], ["O", "4c", 0.1264, 0.7431, 0.6917], ["O", "4c", 0.1333, 0.3816, 0.0619], ["O", "4c", 0.135, 0.7705, 0.0674], ["O", "4c", 0.187, 0.064, 0.9371]], "relaxed_in": "r²SCAN", "starting_structure": "a guess, made by putting other elements into another crystal's structure, and relaxing or resizing it with learned potentials"}, "values": {"refractive_index_at_long_wavelengths": 2.0, "electronic_permittivity": 4.0, "refractive_index_at_589_nm": 2.06, "refractive_index_at_589_nm_by_polarisation": {"along b": 2.0, "at 54° from c": 2.06, "at 19° from a": 2.11}, "birefringence_at_long_wavelengths": 0.095, "birefringence_at_589_nm": 0.107, "abbe_number": 24, "onset_of_direct_absorption_at_1_per_μm_eV": 4.66, "onset_above_band_gap_eV": 0.25, "onset_of_direct_absorption_at_10_per_μm_eV": 5.15, "direct_absorption_at_589_nm_per_μm": 0, "efficiency_of_an_ideal_solar_cell_0.5_μm_thick_by_direct_absorption_percent": 0.0}, "ground_state": {"method": "r²SCAN", "program": "dft", "energy_above_hull_meV_per_atom": 0, "magnetic_order": "none"}, "notes_on_the_results": {"notes": ["Every transition is moved up by 1.01 eV, which makes the least direct gap 4.42 eV, as in HSE06. That is also its band gap, to within 0.02 eV.", "The transition across r²SCAN's least direct gap, at the zone-boundary point k = (1, 0, 0), is weak: its Kane energy 2|p|²/m is 0.03 eV, as a mean over polarisations. The first transition at that point whose mean Kane energy is 1 eV or more lies 0.94 eV higher.", "The polarisations' onsets lie close together: their spread, from where one reaches 1 per μm to where all do, is 0.07 eV.", "Up to 11 eV, the mean ε₂, smoothed by 0.1 eV, has a peak of 9.9 at 5.9 eV.", "Spin–orbit coupling, which is left out, narrows the band gap by 0.07 eV, but hardly changes the least direct one."]}, "run_times": {"this_property": ["HSE06 single point with band energies (18 atoms, 3×3×3 k-mesh, bands at 6 k-points): 48 s on 16 vCPUs (Intel Xeon).", "r²SCAN single point with independent-particle optics (18 atoms, 4×4×4 k-mesh, 152 bands, k·p interpolation between the k-points): 2.1 min on 4 vCPUs (Intel Xeon).", "r²SCAN single point with independent-particle optics (18 atoms, 4×4×4 k-mesh, 1 k-point for the optics, 50 empty bands): 72 s on 4 vCPUs (Intel Xeon).", "Together these used 26 vCPU-minutes."]}}